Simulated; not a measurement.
{"formula": "KNO2", "space_group": "Cm", "property": "vacancy", "of": {"defect": "N vacancy", "charge": 0}, "method": {"name": "r²SCAN supercell, relaxed in a fixed cell", "program": "dft", "known_error": "In 25 pure metals the vacancy's energy was 0.3 eV from the measured one on average and up to 1.1 eV off, and five vacancies other than O's in compounds with a gap were 0.2 to 1.1 eV too low; no alloy or metallic compound was checked, and of magnetic compounds only two oxides, whose O vacancies were 0.3 and 0.9 eV too high."}, "notes": ["It is in a supercell of 60 atoms that repeats every 10.7 Å.", "Only the neutral defect was calculated, though in a crystal with a gap a charged one may cost less.", "The remaining notes are on the crystal's structure and ground state.", "The gap in r²SCAN is typically 20 to 30% too narrow, by our tests."], "caution": "Some of these results are doubtful; see the notes after them.", "structure": {"cell": {"a": 6.912, "b": 5.713, "c": 4.098, "beta": 116.6}, "sites": [["K", "2a", 0, 0, 0], ["N", "2a", 0.479, 0, 0.4173], ["O", "4b", 0.0757, 0.3143, 0.566]], "relaxed_in": "r²SCAN", "starting_structure": "a calculated one from the Materials Project"}, "values": {"formation_energy_with_its_atom_put_in_its_element_eV": 1.32, "the_same_with_no_atom_moved_eV": 4.49, "element_as": "N₂ molecules", "change_of_net_moment_muB": 1.0}, "ground_state": {"method": "r²SCAN", "program": "dft", "energy_above_hull_meV_per_atom": 16, "magnetic_order": "none"}, "notes_on_the_results": {"notes": ["Relaxing moves the nearest atoms: 2 O by 0.50 Å inwards. The distances that shorten by 0.4 Å or more, to under 3.6 Å, are 1 O–O from 2.12 to 1.33 Å and 2 K–O from 3.75 to 2.96 Å.", "The crystal's gap in r²SCAN is 2.99 eV, and the vacancy leaves 1.0 electrons in it, about 0.7 eV above the valence band, and 1.0 electrons in it, about 1.1 eV above the valence band, and 1.0 empty states in it, about 2.2 eV above the valence band.", "A learned potential (PET-OMat) gave DFT its first guess, and found no other low minimum by pushing the atoms around this vacancy. From the undistorted crystal, DFT reached the same energy. A further starting structure for DFT had a new bond between two of the vacancy's anions. That gave no clearly lower form.", "The crystal lies above a mixture that has elemental N, so N's chemical potential in it may be above the element's, which would raise the energy by as much."]}, "run_times": {"this_property": ["The learned potential PET-OMat, relaxations of a supercell with a vacancy (59 atoms, 1 defect position): 3.3 min on 16 vCPUs (AMD EPYC).", "r²SCAN relaxation in a fixed cell, 7 runs (9 k-points): from 15 s (59 atoms, 6 steps) to 44 s (59 atoms, spin-polarised, 4 steps) on 16 vCPUs (AMD EPYC), summing to 3.5 min.", "r²SCAN single point, 8 runs (59 atoms, spin-polarised): from 21 s (9 k-points) to 42 s (16 k-points) on 16 vCPUs (AMD EPYC), summing to 3.6 min.", "r²SCAN single point, 2 runs (4 atoms): 6 s (135 k-points) and 8 s (240 k-points) on 4 vCPUs (AMD EPYC).", "Together these used 2.8 vCPU-hours.", "Its runs, timed or not, include those on the perfect crystal, but not any shared ones behind its element's energy."]}}